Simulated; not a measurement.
{"formula": "CsNa3U4Mo2O20", "space_group": "P-1", "property": "spin–orbit splittings at the band edges", "method": {"name": "r²SCAN with spin–orbit coupling", "program": "dft", "known_error": "In our tests on 11 semiconductors with no atom heavier than tellurium, r²SCAN's split-off energies were typically 5% under the measured ones (in Carrier and Wei, arXiv:cond-mat/0403409), while its gaps are usually too narrow, and its spin splittings have had only one test against measurement (Sakano et al., arXiv:1205.3005)."}, "notes": ["The bands, and so the gap, were made self-consistent with spin–orbit coupling, with no atom moved.", "The crystal has an inversion, which with time reversal keeps every level twofold, so no band's spins are split.", "The remaining notes are on the crystal's structure and ground state.", "Where empty 5f levels set the gap, that in r²SCAN can be far narrower than a hybrid functional's, and we haven't tested it against measurement.", "With spin–orbit coupling a gap in r²SCAN is usually too narrow, so it needn't be nearer the real one than the gap without."], "values": {"r²SCAN_gap_without_the_coupling_eV": 2.16, "r²SCAN_gap_with_the_coupling_eV": 1.73, "valence_top_at": "Γ", "conduction_bottom_at": "Γ", "valence_spin_splitting_meV": 0, "valence_spin_splitting_coefficient_α_eV_Å": 0, "conduction_spin_splitting_meV": 0, "conduction_spin_splitting_coefficient_α_eV_Å": 0}, "structure": {"cell": {"a": 6.509, "b": 6.915, "c": 11.394, "alpha": 84.61, "beta": 76.43, "gamma": 80.3}, "sites": [["Cs", "1a", 0, 0, 0], ["Na", "1b", 0, 0, 0.5], ["Na", "2i", 0.0559, 0.4773, 0.6663], ["U", "2i", 0.462, 0.7641, 0.2454], ["U", "2i", 0.4932, 0.258, 0.4345], ["Mo", "2i", 0.3928, 0.3214, 0.1008], ["O", "2i", 0.1249, 0.4041, 0.116], ["O", "2i", 0.1741, 0.7703, 0.3002], ["O", "2i", 0.1978, 0.3081, 0.4675], ["O", "2i", 0.2129, 0.7871, 0.6084], ["O", "2i", 0.2528, 0.2474, 0.8149], ["O", "2i", 0.4085, 0.0635, 0.1289], ["O", "2i", 0.4379, 0.6618, 0.0521], ["O", "2i", 0.4565, 0.4214, 0.6033], ["O", "2i", 0.4653, 0.9574, 0.3929], ["O", "2i", 0.4837, 0.3895, 0.2271]], "relaxed_in": "r²SCAN", "starting_structure": "a calculated one from the Materials Project"}, "ground_state": {"method": "r²SCAN", "program": "dft", "energy_above_hull_meV_per_atom": 0, "magnetic_order": "none"}, "notes_on_the_results": {"notes": ["Without the coupling, neither edge is a threefold level that lies clear of the other bands, so no split-off energy is given."]}, "run_times": {"this_property": ["r²SCAN+SOC single point with band energies (30 atoms, 24 k-points, with a search for the band edges over many further k-points): 37 min on 16 vCPUs (AMD EPYC)."]}}